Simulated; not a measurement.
{"formula": "Mn2Mo3O8", "space_group": "P6_3mc", "property": "each d shell's own U and V, and the gap and moments with them", "method": {"name": "linear response for U and V in r²SCAN, starting from the crystal as relaxed in r²SCAN+U (U = 1.7 eV on Mn and 2.7 eV on Mo)", "program": "dft", "settings": {"element": "Mn"}, "run_in": "r²SCAN+U+V", "as_run": ["The DFT code calculated U and V by linear response in r²SCAN, from small finite shifts of the levels, in the ground state's magnetic order and with no atom moved, and repeated that until they were self-consistent."], "by_quantity": ["band gap, spin moment of Mn: r²SCAN with its own U and V"], "in_general": "U, the repulsion within a d shell, and V, that with the ligands' p shells, come from their occupations' response to shifted levels, self-consistently in r²SCAN, on the ground state's structure and magnetic order. A U belongs to its functional and orbitals, here the 2+ ions'. Gaps missed measured ones by 0.4 eV on average in chlorides, bromides and chalcogenides, and 1 in oxides. MnF₂'s is over 3 eV too narrow. The DFT code calculates the states, their responses and each U and V. Our own scripts take means, gaps and orbitals' shares from its outputs, and the middle of any V that it gives only as a range.", "caveats": ["U and V are calculated, but the orbitals on which they act were chosen here partly for giving gaps nearer to some measured ones, perhaps including this crystal's."]}, "notes": ["The DFT code calculated U and V by linear response in r²SCAN, from small finite shifts of the levels, in the ground state's magnetic order and with no atom moved, and repeated that until they were self-consistent."], "structure": {"cell": {"a": 5.799, "c": 10.303}, "sites": [["Mn", "2b", "1/3", "2/3", 0], ["Mn", "2b", "1/3", "2/3", 0.4381], ["Mo", "6c", 0.1453, 0.8547, 0.7021], ["O", "2a", 0, 0, 0.0637], ["O", "2b", "1/3", "2/3", 0.8031], ["O", "6c", 0.1644, 0.8356, 0.3159], ["O", "6c", 0.4876, 0.5124, 0.5929]], "relaxed_in": "r²SCAN+U (U = 1.7 eV on Mn and 2.7 eV on Mo)", "starting_structure": "a measured one from the Crystallography Open Database"}, "values": {"mean_U_by_linear_response_in_r²SCAN_in_eV": 6.39, "mean_V_to_the_ligands_by_linear_response_in_r²SCAN_in_eV": 1.13, "band_gap_by_r²SCAN+U+V_in_eV": 2.99, "band_gap_by_r²SCAN+U_with_its_own_U_and_no_V_in_eV": 2.65, "largest_moment_of_an_atom_by_r²SCAN+U+V_in_μB": 4.25}, "notes_on_the_results": {"notes": ["U: Mn1 6.41, Mn2 6.36 and Mo 4.36 eV. V: Mn–O 1.18 eV at 2.03 Å and 0.90 eV at 2.22 Å, with 1.22 to 1.26 eV at lengths between; Mo–O 0.98 eV at 1.96 Å and 1.02 eV at 2.16 Å, with 0.70 to 1.08 eV at lengths between.", "Raising the d levels of one Mn atom drives electrons out of its shell at 0.0360 per eV with the potential held, and at 0.0297 once the other electrons have responded, on average over the Mn atoms. U is roughly the difference of those two rates' reciprocals.", "Occupations of the natural d orbitals, out of 1: Mn1, 5.16 electrons, majority 0.99 × 5 and minority 0.05 × 3, 0.02 × 2; Mn2, 5.14 electrons, majority 0.99 × 5 and minority 0.06 × 2, 0.02 × 3; some Mo, 4.06 electrons, majority 0.87, 0.78, 0.34, 0.31, 0.25 and minority 0.35, 0.33, 0.30 × 2, 0.22. The other atoms' are left out.", "Band gap: U and V give 2.99 eV, the same U alone gives 2.65 eV, and plain r²SCAN gives 1.37 eV.", "Moments within atomic spheres, with U and V, with the same U alone and with neither, in turn: Mn1 4.11, 4.14 and 3.97; Mn2 4.25, 4.27 and 4.11; Mo 0.01 to 0.67, 0.01 to 0.69 and 0.03 μB.", "Within 0.3 eV of the k-mesh's band edges, the valence band is 51% Mo d, 39% O p and 7% Mn d, and the conduction band 71% Mo d and 25% O p. Here d is counted on the 2+ ions' orbitals.", "The electrons can settle in more than one state. A run from free atoms, at a first guess of U, ends in a state 16 meV per atom above the one that was followed."]}, "run_times": {"this_calculation": ["r²SCAN+U+V self-consistent Hubbard parameters by finite-difference linear response in the cell and a supercell, with ground states and bands (208 atoms, 1 k-point, spin-polarised): 1.8 h on 60 vCPUs (AMD EPYC)."]}}